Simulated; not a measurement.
{"formula": "MgFe2I8", "space_group": "C2/m", "property": "band gap", "method": {"name": "HSE06, without phonons or spin–orbit coupling, but for the values that name the coupling", "program": "dft", "known_error": "In our tests on 44 magnetic insulators of 3d metals, HSE06 missed the measured gap, mostly an edge of absorption, by 0.7 eV on average, and was usually too wide."}, "notes": ["Whether the gap is direct is judged in the zone of the magnetic cell, which is twice as large as the crystal's primitive cell and folds its bands.", "That is with the moments along c, and is only an estimate, since a magnet's band edges may be other states in the two methods.", "The remaining notes are on the crystal's structure and ground state.", "r²SCAN+U+rVV10 can choose the wrong magnetic order, or give one to a crystal that really has none."], "caution": "The crystal's structure or ground state is in some doubt; see the notes after the results.", "values": {"band_gap_eV": 2.13, "gap_type": "direct", "least_direct_gap_eV": 2.13, "band_gap_with_spin_orbit_eV": 1.99, "sizes_of_the_largest_moments_within_atomic_spheres_μB": {"Fe": 3.86, "I": 0.15}}, "structure": {"cell": {"a": 14.501, "b": 8.532, "c": 6.843, "beta": 92.29}, "sites": [["Mg", "2a", 0, 0, 0], ["Fe", "4i", 0.1732, 0, 0.6233], ["I", "4i", 0.1728, 0, 0.2477], ["I", "4i", 0.3389, 0, 0.7412], ["I", "8j", 0.0835, 0.2371, 0.7585]], "relaxed_in": "r²SCAN+U+rVV10 (U = 2.5 eV on Fe)", "starting_structure": "a calculated one from the Alexandria database"}, "ground_state": {"method": "r²SCAN+U+rVV10", "program": "dft", "energy_above_hull_meV_per_atom": 84, "band_gap_eV": 1.33, "band_gap_with_spin_orbit_eV": 1.2, "magnetic_order": "antiferromagnetic"}, "notes_on_the_results": {"notes": ["The gap with spin–orbit coupling is HSE06's, less the 0.14 eV that the coupling takes from the gap in r²SCAN+U+rVV10 on this structure.", "The remaining notes are on the crystal's structure and ground state.", "The crystal's relaxation moved far from the starting structure.", "The ground state's band edges weren't searched for again with spin–orbit coupling, so its gap with that may be too wide."]}, "run_times": {"this_property": ["HSE06 single point with band energies (22 atoms, 12 k-points, bands at 8 k-points, spin-polarised): 62 s on 32 vCPUs (AMD EPYC)."]}}